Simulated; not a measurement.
{"title": "On bare rutile TiO₂(110), one Ti atom takes 2 SCH₃", "sort": "removal by an acid", "process": "A model of a step in thermal atomic layer etching. Materials and reagents are varied systematically, so this pair needn't be a known or workable etch.", "surface": "bare rutile TiO₂(110). The reacting atom is one of the top Ti atoms, chosen for its low coordination. It starts with 5 O as neighbours.", "notation": "Each energy is that of its equation's right side less the left, so it's negative where energy is released. What isn't in square brackets is a gas.", "series": [{"series": "On oxides, a metal atom takes 2 SCH₃", "what_changes": "the surface", "here": "bare rutile TiO₂(110)"}, {"series": "On the (110) face of a rutile dioxide, a metal atom takes 2 SCH₃", "what_changes": "the compound", "here": "TiO₂"}, {"series": "On bare rutile TiO₂(110), one Ti atom takes 2 of an anionic ligand", "what_changes": "the ligand", "here": "SCH₃"}, {"series": "On bare rutile TiO₂(110), one Ti atom takes one SCH₃ after another", "what_changes": "their number", "here": 2}], "method": {"slab": "The slab was cut from the bulk crystal, with 3 trilayers, of which the lowest is held. Its back has split water, which stands in for the crystal below. For this record DFT relaxed all but the 54 held atoms of the slab's 126 (Ti₃₆H₁₂O₇₈), in a periodic cell of 10.97 by 10.97 Å at 72° (1.15 nm²) that is 30 Å high.", "dft": "Plane-wave PAW DFT in our DFT code, with a cutoff of 570 eV (around which the plane waves fade out), the Γ point alone, Gaussian smearing of 0.02 eV and a dipole correction. Each gas is one molecule in a box, at the same cutoff. Structures were converged on r²SCAN+rVV10's own forces, to 0.03 eV/Å unless a doubt says otherwise, by our optimiser, in which a learned potential only chooses the next point. Each energy is then a single point with a search for lower electronic states, magnetic ones included. The values in HSE06-D3(BJ), rev-vdW-DF2, RPBE and ωB97M-V are such single points on r²SCAN+rVV10's structures, and not those methods' own minima or saddles. RPBE has no dispersion term, so can put a state that dispersion binds, as it does a large adsorbed molecule, far too high.", "search": "Each changed surface was searched with the potential PET-MAD-S 1.6, learned from r²SCAN without spin, with D3(BJ) added, in 432 to 480 relaxations from random starts, short hot dynamics, ligands placed anew, hops of anions and hops of protons. Only forms in which every ligand is whole and bonded to the reacting atom, and no other metal atom has moved by over 1.6 Å, were counted. Those counts include a deeper search, from new starts and with more moves of anions, for the surface with 1 SCH₃ on its Ti atom and 1 H on its O atoms and the surface with 2 SCH₃ on its Ti atom and 2 H on its O atoms. More starts were then made from these states' forms and their relatives' (with other ligands, or more or fewer, on this slab or a like one), and most were first relaxed and ranked with a second learned potential. Such a start led DFT to the given form of [the surface with 2 SCH₃ on its Ti atom and 2 H on its O atoms]. This record's counts and times leave out that ranking, and the starts that weren't kept. Molecules' shapes and spins were searched with the learned potential OrbMol-v2. DFT relaxed the lowest one or few of each, and its own lowest is given. A lower form may exist."}, "known_errors": ["This sort missed our check against whether acetylacetone etches oxide powders continuously, a little or not at all, which tests only an order. Over 9 cases, the energy of an atom's whole removal from one flat face in r²SCAN+rVV10 put 7 of 20 like pairs (35%) in the measured order, where the mark was 75% and chance gives 50%. So these energies alone don't tell which oxides an acid etches. No other acid was tested. Split afterwards, 4 of 6 pairs of one valence were right, but only 3 of the other 14. The likely reason is that these energies lack the entropy of the gas that is used up, and so favour a metal that takes more ligands.", "A search with twice the effort and another seed led DFT to a form of one of the changed surfaces over 0.1 eV lower in 11 of 46 repeated cases (by up to 1.33 eV). Those repeats were made without any deeper search. On halides, slabs with 1.5 to 2.1 times the atoms changed 12 cases' energies by 0.076 eV on average (2.1% of their mean size), and by at most 0.22. VASP, on the same structures and where it found the same total moments, changed 26 cases' energies by 0.035 eV on average (1.3% of their mean size), and by at most 0.18. A finer k-mesh changed 24 cases' energies by 0.007 eV on average (0.2% of their mean size), and by at most 0.08.", "With two or more ligands on the atom, one search alone can miss a far lower form. ", "Molecules and crystals passed our check of the changes between like cases, against measured or tabulated enthalpies, which include the vibrations that these energies lack. r²SCAN+rVV10's mean errors, with their shares of the enthalpies' mean size, were 0.17 eV (5%) for 19 sublimations of halides, 0.10 eV (9%) for 13 gaseous dimers and adducts, 0.31 eV (33%) for 9 gas reactions that each exchange two to four F for Cl (half of it from InF₃ alone) and 0.33 eV (35%) for 4 reactions that form gaseous acetylacetonates. In the first two groups its values mostly lie above the enthalpies. On r²SCAN+rVV10's structures the four shares were 4, 8, 50 and 52% in HSE06-D3(BJ); 11, 10, 39 and 46% in rev-vdW-DF2; 43, 42, 41 and 53% in RPBE; 4, 5, 35 and 24% in ωB97M-V.", "Energies are electronic ones, extrapolated to no smearing, with no zero-point, thermal or entropy terms and no spin–orbit coupling. They hold for this slab and coverage, and the slab's size wasn't varied for this case.", "These are differences between minima. No barrier was calculated, nor any decomposition of the ligands, and each gas is the one written molecule, though some would condense or form larger ones."], "doubts": ["Some of these results are doubtful; see the notes after them."], "values": [{"quantity": "energy to take up the last ligand from its acid", "definition": "[the surface with 1 SCH₃ on its Ti atom and 1 H on its O atoms] + CH₃SH → [the surface with 2 SCH₃ on its Ti atom and 2 H on its O atoms]", "eV": {"r²SCAN+rVV10": -0.48, "HSE06-D3(BJ)": -0.57, "rev-vdW-DF2": -0.37, "RPBE": 0.63, "ωB97M-V": -0.37}, "agreement": "The 4 methods with dispersion agree on the sign, and span 0.20 eV, or 42% of r²SCAN+rVV10's value. RPBE, without dispersion, has the opposite sign to r²SCAN+rVV10."}], "notes": ["In the search for the surface with 2 SCH₃ on its Ti atom and 2 H on its O atoms, the learned potential met a form 1.09 eV below the given one, in which a ligand broke up or bonded to another atom than a metal's, and which DFT didn't calculate. That form was passed over, so the state may be metastable."], "states": {"about": "All of these are r²SCAN+rVV10's, unless a key names another method. An atom's number is its place in the cell, and a bonded neighbour is any atom within about 1.3 times the sum of the covalent radii. A slab's gap and edges are those of the whole thin slab at its k-points, surface states and underside included, so they aren't the material's own. The dipole is the whole cell's, and is positive where its positive end is on top. Numbers differ from state to state. Positions are those of the reacting atom, its ligands and their bonded neighbours, or of the atoms around a vacancy, with the vacuum along +z.", "each": [{"state": "the starting surface", "formula": "Ti₃₆H₁₂O₇₈", "bonded_neighbours_Å": {"Ti98": "O86 1.79, O110 1.94, O109 1.94, O119 1.94, O118 1.94"}, "bonds_that_tie_it_to_the_surface_Å": {"Ti98": [1.79, 1.94, 1.94, 1.94, 1.94]}, "bader_charges_e": {"Ti98": 2.33}, "gap_eV": {"r²SCAN+rVV10": 2.27, "HSE06-D3(BJ)": 3.43}, "band_edges_from_the_vacuum_eV": {"r²SCAN+rVV10": {"highest_filled": -7.53, "lowest_empty": -5.26}, "HSE06-D3(BJ)": {"highest_filled": -8.27, "lowest_empty": -4.84}}, "dipole_e_Å": -0.52, "positions_Å": "O86 2.40 1.74 12.84; Ti98 2.40 1.73 14.64; O109 0.49 1.84 14.97; O110 2.87 3.58 14.97; O118 1.93 -0.13 14.95; O119 4.31 1.62 14.95"}, {"state": "the surface with 1 SCH₃ on its Ti atom and 1 H on its O atoms", "formula": "Ti₃₆CH₁₆SO₇₈", "other_starts_relaxed_by_dft_lie_higher_by_eV": [0.18, 0.18], "bonded_neighbours_Å": {"Ti98": "O118 1.95, O110 1.96, O109 1.96, O119 1.97, O86 2.19, S127 2.35", "H132": "O122 0.98"}, "bonds_that_tie_it_to_the_surface_Å": {"Ti98": [1.95, 1.96, 1.96, 1.97, 2.19]}, "ligands'_bonds_to_metal_atoms_Å": ["SCH₃: S127–Ti98 2.35"], "rise_from_its_starting_place_Å": 0.39, "bader_charges_e": {"Ti98": 2.25, "S127": -0.43, "sum over the ligands": -0.38}, "gap_eV": {"r²SCAN+rVV10": 1.59, "HSE06-D3(BJ)": 2.44}, "dipole_e_Å": -0.35}, {"state": "the surface with 2 SCH₃ on its Ti atom and 2 H on its O atoms", "formula": "Ti₃₆C₂H₂₀S₂O₇₈", "other_starts_relaxed_by_dft_lie_higher_by_eV": [0.1, 0.17, 0.28, 0.31], "bonded_neighbours_Å": {"Ti98": "O110 1.98, O118 1.98, O119 2.01, O109 2.01, O86 2.42, S134 2.52, S129 2.53", "H127": "O121 0.97", "H128": "O126 0.97"}, "bonds_that_tie_it_to_the_surface_Å": {"Ti98": [1.98, 1.98, 2.01, 2.01, 2.42]}, "ligands'_bonds_to_metal_atoms_Å": ["SCH₃: S129–Ti98 2.53, S129–Ti99 2.66", "SCH₃: S134–Ti97 2.67, S134–Ti98 2.52"], "rise_from_its_starting_place_Å": 0.6, "bader_charges_e": {"Ti98": 2.19, "S129": -0.49, "S134": -0.49, "sum over the ligands": -0.86}, "gap_eV": {"r²SCAN+rVV10": 1.71, "HSE06-D3(BJ)": 2.62}, "band_edges_from_the_vacuum_eV": {"r²SCAN+rVV10": {"highest_filled": -6.18, "lowest_empty": -4.47}, "HSE06-D3(BJ)": {"highest_filled": -6.69, "lowest_empty": -4.07}}, "dipole_e_Å": 0.0, "positions_Å": "O86 2.40 1.74 12.82; Ti97 0.10 0.00 14.75; Ti98 2.40 1.73 15.24; Ti99 4.69 3.47 14.75; O109 0.47 1.92 14.71; O110 2.80 3.61 14.76; O118 2.00 -0.15 14.75; O119 4.33 1.54 14.71; O121 -1.87 2.59 16.11; O126 6.67 0.87 16.11; H127 -1.43 2.04 16.76; H128 6.23 1.43 16.76; S129 3.96 2.46 17.09; C130 3.13 3.59 18.24; H131 2.52 3.00 18.93; H132 2.51 4.29 17.70; H133 3.90 4.13 18.80; S134 0.86 1.01 17.10; C135 1.68 -0.12 18.25; H136 2.51 0.40 18.73; H137 0.95 -0.43 19.00; H138 2.06 -1.00 17.72"}, {"state": "CH₃SH", "formula": "CH₄S", "bonded_neighbours_Å": {"H1": "S2 1.34"}, "bader_charges_e": {"H1": -0.06, "S2": 0.02}}]}, "notes_on_the_results": {"doubts": ["Binding on this face swings with the number of layers. On the bare slab, split water is bound about 0.1 eV (8%) more strongly than the mean for six and seven layers, and NH₃ within 2% of it. The slab's highest filled level lies in its lower half, about 0.3 eV inside the upper half's gap."]}, "run_times": ["r²SCAN+rVV10 relaxation in our DFT code, with the learned potential PET-MAD choosing the steps, 9 runs (126 to 138 atoms): 57 to 270 s each on 16 vCPUs (AMD EPYC, AMD EPYC 9755, Intel Xeon).", "r²SCAN+rVV10 single point in our DFT code, with a search for lower electronic states, 9 runs (126 to 138 atoms): 87 to 243 s each on 16 vCPUs (AMD EPYC, AMD EPYC 9755, Intel Xeon).", "search for low forms with the learned potential PET-MAD and D3(BJ), 6 runs (129 to 138 atoms): 1,401 to 6,318 s each on 16 vCPUs (AMD EPYC, Intel Xeon).", "search for low forms with the learned potential PET-MAD and D3(BJ) (126 atoms): 2,694 s on 32 vCPUs (AMD EPYC).", "rev-vdW-DF2 single point in our DFT code, with a search for lower electronic states, 3 runs (126 to 138 atoms): 41 to 109 s each on 16 vCPUs (AMD EPYC, AMD EPYC 9755, Intel Xeon 6975P-C).", "RPBE single point in our DFT code, with a search for lower electronic states, 3 runs (126 to 138 atoms): 26 to 85 s each on 16 vCPUs (AMD EPYC, AMD EPYC 9755).", "HSE06-D3(BJ) single point in our DFT code, with a search for lower electronic states (126 atoms): 19 s on one H200.", "ωB97M-V single point in our DFT code, with a search for lower electronic states, 2 runs (126 to 138 atoms): 35 to 46 s each on one H100.", "HSE06-D3(BJ) single point in our DFT code, with a search for lower electronic states (132 atoms): 686 s on 16 vCPUs (Intel Xeon 6975P-C).", "ωB97M-V single point in our DFT code, with a search for lower electronic states (132 atoms): 1,572 s on 16 vCPUs (Intel Xeon).", "HSE06-D3(BJ) single point in our DFT code, with a search for lower electronic states (138 atoms): 20 s on one H100.", "search for a molecule's low forms with the learned potential OrbMol-v2 (6 atoms): 11 s on 8 vCPUs (AMD EPYC).", "r²SCAN+rVV10 relaxation of a molecule in our DFT code, with the learned potential OrbMol-v2 choosing the steps (6 atoms): 18 s on 16 vCPUs (AMD EPYC).", "r²SCAN+rVV10 single point of a molecule in our DFT code, with a search for lower electronic states (6 atoms): 41 s on 8 vCPUs (AMD EPYC).", "rev-vdW-DF2 single point of a molecule in our DFT code, with a search for lower electronic states (6 atoms): 25 s on 8 vCPUs (AMD EPYC).", "RPBE single point of a molecule in our DFT code, with a search for lower electronic states (6 atoms): 13 s on 8 vCPUs (AMD EPYC).", "HSE06-D3(BJ) single point of a molecule in our DFT code, with a search for lower electronic states (6 atoms): 25 s on 8 vCPUs (AMD EPYC).", "ωB97M-V single point of a molecule in our DFT code, with a search for lower electronic states (6 atoms): 85 s on 8 vCPUs (AMD EPYC)."]}